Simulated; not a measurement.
{"formula": "LiPdPaTe3", "space_group": "P2_1/m", "property": "band gap", "method": {"name": "HSE06, without phonons or spin–orbit coupling, but for the values that name the coupling", "program": "dft", "known_error": "In our three tests on gaps that end in an empty f level, HSE06 without spin–orbit coupling lay 0 to 1.1 eV above the measured optical gap."}, "notes": ["The change that spin–orbit coupling makes to the gap is from HSE06 made self-consistent with it.", "Coordinates of k are in the reciprocal axes of the conventional cell.", "The remaining notes are on the crystal's structure and ground state.", "Few compounds of Pa have been made, so a missing competing phase is likelier than usual."], "values": {"band_gap_eV": 0.58, "gap_type": "indirect", "valence_top_at": "Γ", "conduction_bottom_at": "zone-boundary point k = (0.5, 0, −0.5)", "least_direct_gap_eV": 0.95, "least_direct_gap_at": "zone-boundary point k = (0, 0, 0.5)", "band_gap_with_spin_orbit_eV": 0.53, "least_direct_gap_with_spin_orbit_eV": 0.89}, "structure": {"cell": {"a": 7.918, "b": 4.059, "c": 9.684, "beta": 97.17}, "sites": [["Li", "2e", 0.1502, 0.25, 0.1633], ["Pd", "2e", 0.5714, 0.25, 0.5829], ["Pa", "2e", 0.6698, 0.25, 0.2831], ["Te", "2e", 0.1063, 0.25, 0.8493], ["Te", "2e", 0.2132, 0.25, 0.4781], ["Te", "2e", 0.5863, 0.25, 0.8595]], "relaxed_in": "r²SCAN+rVV10", "starting_structure": "a calculated one from the Alexandria database"}, "ground_state": {"method": "r²SCAN+rVV10", "program": "dft", "energy_above_hull_meV_per_atom": 6, "band_gap_eV": 0.45, "band_gap_with_spin_orbit_eV": 0.37, "magnetic_order": "none"}, "notes_on_the_results": {"notes": ["The coupling changes the ground state's gap by at most a third, and on average narrows its direct gaps by under a third of the least one, so the bands are taken not to be inverted by it."]}, "run_times": {"this_property": ["HSE06 single point with band energies, 3 runs (12 atoms, bands at 7 k-points): from 2.0 min (18 k-points) to 7.8 min (70 k-points) on 16 vCPUs (Intel Xeon), summing to 12 min.", "HSE06 single point, 3 runs (12 atoms): from 79 s (18 k-points) to 4.0 min (70 k-points) on 16 vCPUs (Intel Xeon), summing to 8.8 min.", "HSE06+SOC single point with band energies (12 atoms, 30 k-points, bands at 2 k-points): 13 min on 16 vCPUs (Intel Xeon).", "Together these used 9.1 vCPU-hours."]}}